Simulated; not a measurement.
{"formula": "Co3B", "space_group": "Pnma", "property": "shifts of the vibrations at Γ with pressure", "method": {"name": "harmonic modes at Γ, from force constants by displacements in r²SCAN, in cells with 2% less and more volume, with the shape and atoms relaxed, in the same magnetic order", "program": "The DFT code, with our own scripts for the modes and their slopes", "known_error": "In our only test on a metal, Sb, the slope was nearly twice the measured one, while in 14 insulators without moments, half of 62 measured slopes, all under 10 cm⁻¹ per GPa, were met within 0.4."}, "notes": ["A Grüneisen parameter is −d ln ν/d ln V, and a slope is that times the frequency over the bulk modulus, both at zero pressure and 0 K.", "A line whose frequency is imaginary or zero is given no shift.", "In our tests, two codes' Grüneisen parameters differed by up to 0.15 for lines above 170 cm⁻¹, and mostly by up to 0.4 for those from 90 to 150, and none under 90 was compared. For a line near 90 cm⁻¹ that pressure softens fast, they were −5.9 and −4.4.", "A negative frequency is an imaginary one.", "The k-points can move a metal's low modes far: in our tests a denser mesh raised one by half in one metal, and made a large imaginary one real in another.", "The remaining notes are on the crystal's structure and ground state.", "r²SCAN puts the magnetic metals Cr, Fe and Co too low in energy beside many of their compounds, so one that has been made can seem unstable, most of all where that element is among its competing phases.", "r²SCAN can give a metal moments that are too large, or that the real one lacks, and can choose the wrong order."], "caution": "Some of these results are doubtful; see the notes after them.", "structure": {"cell": {"a": 5.11, "b": 6.571, "c": 4.403}, "sites": [["Co", "4c", 0.0229, 0.25, 0.1345], ["Co", "8d", 0.1837, 0.0594, 0.6507], ["B", "4c", 0.3801, 0.25, 0.9392]], "relaxed_in": "r²SCAN", "starting_structure": "a measured one from the Crystallography Open Database"}, "values": {"bulk_modulus_GPa": 241, "percent_change_of_axes_for_1_percent_of_volume": {"a": 0.34, "b": 0.3, "c": 0.36}}, "ground_state": {"method": "r²SCAN", "program": "dft", "energy_above_hull_meV_per_atom": 36, "magnetic_order": "ferromagnetic"}, "notes_on_the_results": {"notes": ["In frozen waves, with the same functional and other k-points, the mode nearest to the one at 370i cm⁻¹ lies at 170i, so that frequency is doubtful.", "In frozen waves, with the same functional and other k-points, the mode nearest to the one at 61 cm⁻¹ lies at 76, so that frequency is doubtful.", "The lines at 194, 231, 478 and 615 cm⁻¹ move too unevenly on the two sides to have a single slope. Squeezing and stretching give Grüneisen parameters of 2.78 and 9.72 at 194 cm⁻¹; 2.17 and −1.52 at 231 cm⁻¹; 2.31 and 12.56 at 478 cm⁻¹; 1.78 and 4.81 at 615 cm⁻¹. Any other figure for such a line is the mean of the two sides', and counts as no value.", "The line at 61 cm⁻¹ would turn imaginary within the range of volume, so its slope holds only close to the relaxed crystal.", "If it's really a metal, free electrons largely hide the infrared lines.", "Unless it comes from the unevenness of this run's forces, an imaginary frequency means that in r²SCAN the crystal would distort along that vibration. Moving the atoms along the vibration at 370i cm⁻¹ would lower the space group to P2_1/m.", "No shift counts as a value, since the structure comes out unstable.", "In at least one of the cells the forces are far from proportional to the displacements, so these figures are rough.", "Its harmonic spectrum, by frozen waves, has a mode of 170i cm⁻¹ at Γ, so the crystal may distort at 0 K, and all of this is for the undistorted structure. r²SCAN can invent an imaginary mode in a magnetic metal: in our test it gave a stable ferromagnet (hcp Co) a large one, in two programs."]}, "run_times": {"this_property": ["r²SCAN relaxation in a fixed cell, 8 runs (16 atoms, 560 k-points, spin-polarised): from 34 s (2 steps) to 59 s (4 steps) on 16 vCPUs (AMD EPYC), summing to 6.2 min.", "r²SCAN finite-difference Γ-point phonons with their ground state, 3 runs (16 atoms, 560 k-points, spin-polarised): 45 min to 4.1 h each on 16 vCPUs (AMD EPYC), summing to 7.2 h.", "r²SCAN finite-difference Γ-point phonons with their ground state, with its SCF unconverged (16 atoms, 560 k-points, spin-polarised): 31 min on 16 vCPUs (AMD EPYC).", "Together these used 124 vCPU-hours."]}}